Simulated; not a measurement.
{"formula": "TeO3", "space_group": "C2/m", "property": "lattice thermal conductivity", "of": {"temperature_K": 600}, "method": {"name": "the phonons' Boltzmann equation with three-phonon, four-phonon and isotope scattering, and wave-like tunnelling between branches, on forces from r²SCAN+rVV10", "program": "The DFT code, phono3py 4.13 and FourPhonon 1.3, with our own scripts for the force constants", "known_error": "In our test of r²SCAN+rVV10 near 300 K on 14 crystals of layers or chains, and none of molecules, it was typically a factor of 1.4 from the measured value, and mostly too high."}, "notes": ["The conductivity is a mean over directions, for the perfect lattice as it is at 0 K, whether or not that survives to this temperature.", "The force constants were fitted to the forces in 178 randomly displaced supercells, with Born charges found by perturbation theory with r²SCAN.", "Across weak bonds the value is the least sure: in three layered crystals, other random supercells moved it by 11 to 24%, and the ratio of the best direction to the worst by up to 37%.", "The strongest bonds set the cubic forces' share, which says little of a loosely held atom.", "The carriers' medians are weighted by the heat that each mode carries, and that of the free path needn't be the product of the other two. These medians follow whichever modes still carry the heat, so more scattering can raise them.", "The carriers' speed along a direction is only its part that way, and the figures that name no direction are of the mean.", "Branches are counted from the lowest at each wavevector.", "The phonons' mesh has 1,210 wavevectors, and a listed mode's share of the heat is that of all its equivalent wavevectors together. The modes nearest Γ also stand for the longer waves that the mesh misses, so their shares, and those of the lowest frequencies, depend on the mesh.", "Tunnelling between branches is in the conductivity, and is left out of the shares of the heat and of the medians.", "The grains' walls are taken to scatter every phonon. The values by axis within one grain have the bulk crystal's tunnelling.", "An element's sites are numbered in the order in which the structure lists them.", "Wavevectors q are in the reciprocal axes of the conventional cell.", "The values leave out spin–orbit coupling.", "The remaining notes are on the crystal's structure and ground state.", "The gap in r²SCAN+rVV10 is typically 20 to 30% too narrow, by our tests."], "caution": "The crystal's structure or ground state is in some doubt; see the notes after the results.", "structure": {"cell": {"a": 5.166, "b": 8.939, "c": 4.975, "beta": 109.62}, "sites": [["Te", "4g", 0, 0.1664, 0], ["O", "4i", 0.1961, 0, 0.2314], ["O", "8j", 0.2375, 0.1885, 0.7707]], "relaxed_in": "r²SCAN+rVV10", "starting_structure": "a calculated one from the Alexandria database"}, "values": {"conductivity_W_per_m_K": 16, "conductivity_by_axis_W_per_m_K": {"a": 24, "b": 24, "c": 4.5}, "principal_conductivities_W_per_m_K": [1.9, 24, 24], "isotopically_pure_conductivity_W_per_m_K": 17, "conductivity_in_100_nm_grains_W_per_m_K": 9.4, "conductivity_by_axis_within_one_100_nm_grain_W_per_m_K": {"a": 14, "b": 13, "c": 2.7}, "frequency_below_which_heat_is_carried_in_100_nm_grains_cm-1": {"50%": 91, "90%": 279}, "percent_of_heat_by_the_lowest_three_branches_in_100_nm_grains": 66, "lattice_thermal_diffusivity_mm2_per_s": 5.9, "isochoric_heat_capacity_MJ_per_m3_K": 2.76, "heat_carriers": {"median_free_path_nm": 56, "median_speed_km_per_s": 4.6, "median_lifetime_ps": 15, "percent_of_heat_capacity_that_carries_half_the_heat": 1.1}, "heat_carriers_along_the_best_direction": {"median_speed_km_per_s": 3.7, "median_lifetime_ps": 15, "percent_of_heat_capacity_that_carries_half_the_heat": 0.71}, "heat_carriers_along_the_worst_direction": {"median_speed_km_per_s": 1.3, "median_lifetime_ps": 18, "percent_of_heat_capacity_that_carries_half_the_heat": 0.39}, "frequency_below_which_heat_is_carried_cm-1": {"50%": 67, "90%": 194}, "percent_of_heat_by_frequency_cm-1": {"0 to 50": 28, "50 to 100": 42, "100 to 150": 14, "150 to 200": 8, "200 to 250": 1, "250 to 300": 4, "over 300": 4}, "percent_of_heat_by_branch": {"1": 12, "2": 22, "3": 45, "4": 13, "5": 0, "6": 0, "7 to 24": 8}, "modes_that_carry_the_most_heat": [{"branch": 3, "at": "q = (0, 1/5, 1/11)", "equivalent_wavevectors": 4, "frequency_cm-1": 50, "speed_km_per_s": 6.4, "lifetime_ps": 62, "percent_of_heat": 3.5}, {"branch": 3, "at": "q = (0, 1/5, 0)", "equivalent_wavevectors": 2, "frequency_cm-1": 49, "speed_km_per_s": 6.6, "lifetime_ps": 77, "percent_of_heat": 3.0}, {"branch": 3, "at": "q = (1/11, 0, 0)", "equivalent_wavevectors": 2, "frequency_cm-1": 39, "speed_km_per_s": 6.4, "lifetime_ps": 110, "percent_of_heat": 2.9}, {"branch": 3, "at": "q = (1/11, 0, −1/11)", "equivalent_wavevectors": 2, "frequency_cm-1": 39, "speed_km_per_s": 6.3, "lifetime_ps": 93, "percent_of_heat": 2.6}, {"branch": 3, "at": "q = (1/11, 1/5, 0)", "equivalent_wavevectors": 4, "frequency_cm-1": 62, "speed_km_per_s": 6.3, "lifetime_ps": 42, "percent_of_heat": 2.3}, {"branch": 3, "at": "q = (1/11, 1/5, −1/11)", "equivalent_wavevectors": 4, "frequency_cm-1": 62, "speed_km_per_s": 6.3, "lifetime_ps": 41, "percent_of_heat": 2.1}, {"branch": 3, "at": "q = (0, 1/5, 2/11)", "equivalent_wavevectors": 4, "frequency_cm-1": 52, "speed_km_per_s": 6.1, "lifetime_ps": 40, "percent_of_heat": 1.5}, {"branch": 3, "at": "q = (1/11, 1/5, 1/11)", "equivalent_wavevectors": 4, "frequency_cm-1": 62, "speed_km_per_s": 6.2, "lifetime_ps": 34, "percent_of_heat": 1.4}], "heat_capacity_weighted_anharmonic_linewidth_percent_of_frequency": 1.6, "cubic_forces_at_classical_thermal_displacements_percent_of_harmonic": 16, "four_phonon_percent_of_heat_carrying_phonons_scattering": 10, "tunnelling_percent_of_conductivity": 2}, "ground_state": {"method": "r²SCAN+rVV10", "program": "dft", "energy_above_hull_meV_per_atom": 72, "magnetic_order": "none"}, "notes_on_the_results": {"notes": ["The direction of the lowest principal value lies 1° from the normal to a and b.", "The conductivity would be 14% higher without four-phonon scattering, and 6% lower in the relaxation-time approximation.", "Our own correction for the longest sound waves, which phono3py's mesh samples poorly, gives 10% of the conductivity.", "By the fitted force constants, the lowest optical mode at Γ is 133 cm⁻¹, moving the atoms mostly along c, with 94% of its kinetic energy on Te; and the lowest mode of the waves that double the cell, at q = (0, 0, 1/2), is 33 cm⁻¹, moving the atoms mostly along b, with 74% of its kinetic energy on Te and 26% on O (18% on O2). Under 40 cm⁻¹ the fit can be off by tens of cm⁻¹, and can hide a weak instability.", "A separate calculation of its harmonic spectrum, by frozen waves, found no imaginary mode at its own wavevectors.", "The remaining notes are on the crystal's structure and ground state.", "The crystal lies 72 meV per atom above another structure of this formula, a measured one (COD 7035629) in space group R-3c, whose strongest bonds, judged by their lengths, form a three-dimensional network."]}, "run_times": {"this_property": ["Drawing of randomly displaced supercells: 1 s on 4 vCPUs (AMD EPYC).", "r²SCAN+rVV10 single point, 48 runs (40 atoms): from 7 s to 15 s (both of those: 12 k-points) on 16 vCPUs (AMD EPYC), summing to 7.4 min.", "r²SCAN+rVV10 single point, 134 runs: from 8 s (24 atoms, 2×2×2 k-mesh) to 18 s (40 atoms, 2×2×2 k-mesh) on 4 vCPUs (AMD EPYC), summing to 29 min.", "r²SCAN DFPT permittivity and Born charges with their ground state (8 atoms, 100 k-points, further k-points of its own for the field's response): 12 s on 16 vCPUs (AMD EPYC).", "phono3py and FourPhonon, phonon Boltzmann transport with three-phonon scattering and randomly sampled four-phonon processes, after a fit of force constants to given forces (8 atoms, 1,210 three-phonon q-points): 5.0 min on 16 vCPUs (Intel Xeon).", "Together these used 5.3 vCPU-hours."]}}